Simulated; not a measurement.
{"formula": "TaO(AsO4)", "space_group": "P4/n", "property": "Seebeck coefficient against doping and temperature", "of": {"carriers": "electrons"}, "method": {"name": "Boltzmann equation at a constant relaxation time, on HSE06's bands with spin–orbit coupling, as our own script fitted them to its levels and r²SCAN's", "program": "The DFT code and BoltzTraP2 26.3.1", "known_error": "In our only tests with gaps over 1 eV in r²SCAN, on three oxides and TiCoSb, whose gaps reach 2.2 eV, it fell short of all 14 measured coefficients, typically by a third."}, "notes": ["BoltzTraP2 interpolated the bands from 170 k-points that symmetry leaves distinct, and misses further points near the edges by about 1 meV.", "Each mass is that of one parabolic band with as many electrons and the same conductivity or Seebeck coefficient.", "The values without an axis are for grains of all orientations side by side.", "While one sign of carrier conducts, the coefficient depends on how the relaxation time changes with energy, and not on its length. The second set of values has scattering in proportion to the density of states, which in doped crystals missed measurements by more, nearly always falling short, and sometimes had the wrong sign.", "Doping only moves the Fermi level in the static crystal's bands, which is crude at 10²¹ per cm³. Phonon drag and polarons are left out, and whether the crystal can be so doped or so heated isn't calculated.", "The remaining notes are on the crystal's structure and ground state.", "In a wide-gap oxide of Ti, V, Nb, Ta, Mo or W, the gap in r²SCAN is typically 0 to 15% below the measured edge of absorption, by our tests."], "caution": "The crystal's structure or ground state is in some doubt; see the notes after the results.", "structure": {"origin_choice": 2, "cell": {"a": 6.61, "c": 3.969}, "sites": [["Ta", "2c", 0.25, 0.25, 0.2747], ["As", "2a", 0.25, 0.75, 0], ["O", "2c", 0.25, 0.25, 0.7348], ["O", "8g", 0.0458, 0.7004, 0.7638]], "relaxed_in": "r²SCAN", "starting_structure": "a calculated one from the Open Quantum Materials Database"}, "values": {"net_doping_per_cm3": [1e+18, 1e+19, 1e+20, 1e+21], "seebeck_coefficient_microvolt_per_K": {"300 K": [-488, -293, -123, -55], "600 K": [-595, -398, -213, -107], "900 K": [-682, -485, -295, -154]}, "seebeck_coefficient_with_scattering_by_density_of_states_microvolt_per_K": {"300 K": [-429, -236, -78, 40], "600 K": [-521, -324, -138, 10], "900 K": [-584, -387, -194, -30]}, "seebeck_coefficient_by_axis_microvolt_per_K": {"a": {"300 K": [-489, -294, -123, -37], "600 K": [-588, -391, -204, -76], "900 K": [-658, -461, -269, -114]}, "c": {"300 K": [-480, -286, -119, -176], "600 K": [-674, -479, -316, -235], "900 K": [-827, -630, -440, -266]}}, "conductivity_over_relaxation_time_1e18_per_ohm_m_s": {"300 K": [0.037, 0.37, 3.5, 21], "600 K": [0.032, 0.32, 3.0, 19], "900 K": [0.024, 0.24, 2.3, 17]}, "conductivity_over_relaxation_time_by_axis_1e18_per_ohm_m_s": {"a": {"300 K": [0.052, 0.52, 4.9, 28], "600 K": [0.044, 0.44, 4.1, 23], "900 K": [0.031, 0.31, 2.9, 19]}, "c": {"300 K": [0.0077, 0.076, 0.68, 8.5], "600 K": [0.0076, 0.076, 0.76, 11], "900 K": [0.01, 0.1, 1.1, 13]}}, "fermi_level_above_the_conduction_band_bottom_eV": {"300 K": [-0.08, -0.02, 0.07, 0.26], "600 K": [-0.23, -0.1, 0.03, 0.23], "900 K": [-0.41, -0.23, -0.04, 0.18]}, "conductivity_mass_in_electron_masses": {"300 K": [0.75, 0.76, 0.8, 1.3], "600 K": [0.89, 0.89, 0.95, 1.5], "900 K": [1.2, 1.2, 1.2, 1.7]}, "seebeck_mass_in_electron_masses": {"300 K": [0.96, 0.96, 1.0, 1.9], "600 K": [1.1, 1.1, 1.2, 2.0], "900 K": [1.4, 1.4, 1.5, 2.1]}, "highest_power_factor_over_relaxation_time_1e10_W_per_m_K2_s": {"300 K": 6.5, "600 K": 22, "900 K": 40}, "doping_at_that_power_factor_per_cm3": {"300 K": 1e+21, "600 K": 1e+21, "900 K": 1e+21}, "seebeck_coefficient_at_that_power_factor_microvolt_per_K": {"300 K": -55, "600 K": -107, "900 K": -154}, "with_a_coefficient_of_at_least_100_microvolt_per_K": {"highest_power_factor_over_relaxation_time_1e10_W_per_m_K2_s": {"300 K": 5.3}, "doping_at_that_power_factor_per_cm3": {"300 K": 9e+19}, "seebeck_coefficient_at_that_power_factor_microvolt_per_K": {"300 K": -132}}, "gap_of_these_bands_eV": 5.35}, "ground_state": {"method": "r²SCAN", "program": "dft", "energy_above_hull_meV_per_atom": 15, "magnetic_order": "none"}, "notes_on_the_results": {"notes": ["The bands are r²SCAN's, corrected by a fit to HSE06's own levels at 39 k-points. Near the edges the fit misses a point that is left out of it by about 3 meV, on average.", "The bands have a gap of 5.35 eV, against a gap of 4.13 eV in r²SCAN with spin–orbit coupling.", "Within 0.3 eV of their bottom, the conduction bands have minima at Γ (one valley), at M (one valley, shared by 2 bands, 0.27 eV higher) and at X (2 valleys, 0.29 eV higher). Valleys with a barrier of under 15 meV between them count as one.", "The highest power factor is sought among the dopings of 10¹⁷ to 10²¹ per cm³ that give the coefficient the carriers' own sign, and leave the Fermi level within 0.5 eV of the gap. At 300, 600 and 900 K it is still rising at one of those limits. At 300 K its coefficient is under 100 μV/K in size, so the carriers' own conduction of heat would leave a poor thermoelectric.", "The remaining notes are on the crystal's structure and ground state.", "The crystal lies 15 meV per atom above another structure of this formula, one from our own calculations in space group Cmc2_1."]}, "run_times": {"this_property": ["r²SCAN+SOC single point with band energies, 5 runs (14 atoms, 48 k-points): from 6 s (bands at 34 k-points) to 30 s (bands at 115 k-points) on 16 vCPUs, summing to 73 s.", "Gaussian-process model of a hybrid's correction to the bands, 3 runs: 1 to 2 s each on 4 vCPUs (Intel Xeon), summing to 4 s.", "HSE06+SOC single point with band energies, 3 runs (14 atoms, 45 k-points, light settings): from 48 s (bands at 12 k-points) to 3.1 min (bands at 9 k-points) on 16 vCPUs, summing to 6.2 min.", "BoltzTraP2, band interpolation and Boltzmann transport (14 atoms, 17 bands, 170 irreducible k-points): 6 s on 4 vCPUs (Intel Xeon).", "BoltzTraP2, band interpolation and search for valleys (14 atoms, 17 bands, 170 irreducible k-points): 3 s on 4 vCPUs (Intel Xeon).", "Together these used 2.0 vCPU-hours."]}}